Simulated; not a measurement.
{"formula": "Y2PdCu", "space_group": "P4/mmm", "property": "electric field gradients and quadrupole couplings", "method": {"name": "r²SCAN", "program": "our DFT code", "known_error": "In our tests on 74 crystals, 83 quadrupole couplings of various elements lay typically 10% from the measured ones, and within 25% four times in five, though small ones can be far off."}, "notes": ["The gradients are for atoms at rest. Vzz is the tensor's principal value of largest size. A coupling is the size of eQVzz/h, for the isotope's tabulated quadrupole moment Q (Stone, IAEA, INDC(NDS)-0833, 2021).", "The gradient at Pd is what is left of large parts that cancel. In our repeats of gradients over 0.3 × 10²¹ V/m² that passed our other checks, our DFT code's and VASP's sizes differed by over a quarter at 3 of 36 sites of Pd and 12 of 55 of Pt."], "caution": "Some of these results are doubtful; see the notes after them.", "values": {"sites": {"Y": {"Vzz_1e21_V_per_m2": 0.2, "asymmetry": 0.0}, "Pd": {"Vzz_1e21_V_per_m2": -1.67, "asymmetry": 0.0, "isotope": "105Pd", "quadrupole_coupling_size_MHz": 26.7, "highest_NQR_line_MHz": 8.02}, "Cu": {"Vzz_1e21_V_per_m2": 0.94, "asymmetry": 0.0, "Vzz_axis": "along c", "isotope": "63Cu", "quadrupole_coupling_size_MHz": 5.0, "highest_NQR_line_MHz": 2.5}}}, "structure": {"cell": {"a": 3.49, "c": 6.93}, "sites": [["Y", "2g", 0, 0, 0.2521], ["Pd", "1c", 0.5, 0.5, 0], ["Cu", "1d", 0.5, 0.5, 0.5]], "relaxed_in": "r²SCAN", "starting_structure": "a calculated one from the Alexandria database"}, "ground_state": {"method": "r²SCAN", "program": "our DFT code", "energy_above_hull_meV_per_atom": 41, "magnetic_order": "none"}, "notes_on_the_results": {"notes": ["By Löwdin's projections, Cu's d orbitals hold 9.70 electrons, and dxy + dx²−y² − (dxz + dyz)/2 − dz² is 0.00, with z along the axis of Vzz. These counts move charge from anions to cations, so they compare only between sites with like neighbours, and to about 0.03 electron. A positive imbalance makes Vzz more positive, but uneven p orbitals, which aren't counted, often outweigh it.", "At Y and Pd, a coarser mesh of k-points may change the gradient by up to a quarter, or by 0.04 × 10²¹ V/m² where it is small.", "The remaining notes are on the crystal's structure and ground state.", "The crystal lies 41 meV per atom above another structure of this formula, one from OQMD in space group P2_1/m."]}, "run_times": {"this_property": ["Our DFT code, r²SCAN single point with electric field gradients (4 atoms, 11,638 k-points): 24 s on 16 vCPUs (Intel Xeon).", "Our DFT code, r²SCAN single point with electric field gradients (4 atoms, 4,624 k-points): 45 s on 4 vCPUs (Intel Xeon).", "Our DFT code, r²SCAN single point (4 atoms, 2,560 k-points): 20 s on 4 vCPUs (AMD EPYC).", "Together these used 11 vCPU-minutes."]}}